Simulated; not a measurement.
{"formula": "ZrRuI6", "space_group": "P31m", "property": "lattice thermal conductivity", "of": {"temperature_K": 300}, "method": {"name": "the phonons' Boltzmann equation with three-phonon, four-phonon and isotope scattering, and wave-like tunnelling between branches, on forces from r²SCAN+rVV10", "program": "The DFT code, phono3py 4.13 and FourPhonon 1.3, with our own scripts for the force constants", "known_error": "In our test of r²SCAN+rVV10 near 300 K on 14 crystals of layers or chains, and none of molecules, it was typically a factor of 1.4 from the measured value, and mostly too high."}, "notes": ["The crystal is taken as perfectly ordered, and any mixing of its elements on one kind of site, as in a solid solution, would usually lower the conductivity, and greatly if their masses differ widely.", "The conductivity is a mean over directions, for the perfect lattice as it is at 0 K, whether or not that survives to this temperature.", "The force constants were fitted to the forces in 170 randomly displaced supercells, with Born charges found by perturbation theory with r²SCAN.", "Across weak bonds the value is the least sure: in three layered crystals, other random supercells moved it by 11 to 24%, and the ratio of the best direction to the worst by up to 37%.", "The strongest bonds set the cubic forces' share, which says little of a loosely held atom.", "The carriers' medians are weighted by the heat that each mode carries, and that of the free path needn't be the product of the other two. These medians follow whichever modes still carry the heat, so more scattering can raise them.", "The carriers' speed along a direction is only its part that way, and the figures that name no direction are of the mean.", "Branches are counted from the lowest at each wavevector.", "The phonons' mesh has 1,331 wavevectors, and a listed mode's share of the heat is that of all its equivalent wavevectors together. The modes nearest Γ also stand for the longer waves that the mesh misses, so their shares, and those of the lowest frequencies, depend on the mesh. The four-phonon rates are sampled at random, so the lifetime and share of a mode that is scattered mostly that way can be far off.", "Tunnelling between branches is in the conductivity, and is left out of the shares of the heat and of the medians.", "An element's sites are numbered in the order in which the structure lists them.", "Wavevectors q are in the reciprocal axes of the conventional cell.", "The values leave out spin–orbit coupling.", "The remaining notes are on the crystal's structure and ground state.", "The gap of a halide in r²SCAN+rVV10 is typically 25 to 35% too narrow, by our tests."], "structure": {"cell": {"a": 7.156, "c": 6.488}, "sites": [["Zr", "1a", 0, 0, 0], ["Ru", "1a", 0, 0, 0.4599], ["I", "3c", 0.3083, 0, 0.7101], ["I", "3c", 0.6742, 0, 0.2412]], "relaxed_in": "r²SCAN+rVV10", "starting_structure": "a guess, made by putting other elements into another crystal's structure, and relaxing or resizing it with learned potentials"}, "values": {"conductivity_W_per_m_K": 1.4, "conductivity_by_axis_W_per_m_K": {"a": 0.51, "b": 0.51, "c": 3.3}, "isotopically_pure_conductivity_W_per_m_K": 1.4, "conductivity_in_100_nm_grains_W_per_m_K": 1.1, "conductivity_by_axis_within_one_100_nm_grain_W_per_m_K": {"a": 0.4, "b": 0.4, "c": 2.5}, "frequency_below_which_heat_is_carried_in_100_nm_grains_cm-1": {"50%": 36, "90%": 78}, "percent_of_heat_by_the_lowest_three_branches_in_100_nm_grains": 49, "lattice_thermal_diffusivity_mm2_per_s": 1.3, "isochoric_heat_capacity_MJ_per_m3_K": 1.12, "heat_carriers": {"median_free_path_nm": 23, "median_speed_km_per_s": 1.5, "median_lifetime_ps": 13, "percent_of_heat_capacity_that_carries_half_the_heat": 2.3}, "heat_carriers_along_the_best_direction": {"median_speed_km_per_s": 1.6, "median_lifetime_ps": 12, "percent_of_heat_capacity_that_carries_half_the_heat": 1.8}, "heat_carriers_along_the_worst_direction": {"median_speed_km_per_s": 0.81, "median_lifetime_ps": 19, "percent_of_heat_capacity_that_carries_half_the_heat": 0.68}, "frequency_below_which_heat_is_carried_cm-1": {"50%": 31, "90%": 72}, "percent_of_heat_by_frequency_cm-1": {"0 to 20": 30, "20 to 40": 29, "40 to 60": 27, "60 to 80": 6, "80 to 100": 1, "100 to 120": 2, "over 120": 5}, "percent_of_heat_by_branch": {"1": 13, "2": 20, "3": 24, "4": 19, "5": 4, "6": 6, "7 to 24": 14}, "modes_that_carry_the_most_heat": [{"branch": 3, "at": "q = (1/11, 0, 1/11)", "equivalent_wavevectors": 12, "frequency_cm-1": 16, "speed_km_per_s": 2.7, "lifetime_ps": 59, "percent_of_heat": 6.3}, {"branch": 3, "at": "q = (0, 0, 1/11)", "equivalent_wavevectors": 2, "frequency_cm-1": 15, "speed_km_per_s": 3.1, "lifetime_ps": 110, "percent_of_heat": 3.2}, {"branch": 3, "at": "q = (1/11, 0, 2/11)", "equivalent_wavevectors": 12, "frequency_cm-1": 29, "speed_km_per_s": 2.8, "lifetime_ps": 18, "percent_of_heat": 1.7}, {"branch": 3, "at": "q = (1/11, 0, 0)", "equivalent_wavevectors": 6, "frequency_cm-1": 10, "speed_km_per_s": 2.0, "lifetime_ps": 48, "percent_of_heat": 1.5}, {"branch": 2, "at": "q = (1/11, 0, 1/11)", "equivalent_wavevectors": 12, "frequency_cm-1": 10, "speed_km_per_s": 1.5, "lifetime_ps": 34, "percent_of_heat": 1.1}, {"branch": 4, "at": "q = (1/11, 0, 3/11)", "equivalent_wavevectors": 12, "frequency_cm-1": 42, "speed_km_per_s": 2.5, "lifetime_ps": 13, "percent_of_heat": 0.9}, {"branch": 3, "at": "q = (2/11, 0, 1/11)", "equivalent_wavevectors": 12, "frequency_cm-1": 21, "speed_km_per_s": 1.7, "lifetime_ps": 25, "percent_of_heat": 0.9}, {"branch": 3, "at": "q = (2/11, 0, 2/11)", "equivalent_wavevectors": 12, "frequency_cm-1": 31, "speed_km_per_s": 2.5, "lifetime_ps": 13, "percent_of_heat": 0.9}], "heat_capacity_weighted_anharmonic_linewidth_percent_of_frequency": 1.9, "cubic_forces_at_classical_thermal_displacements_percent_of_harmonic": 20, "four_phonon_percent_of_heat_carrying_phonons_scattering": 19, "tunnelling_percent_of_conductivity": 3}, "ground_state": {"method": "r²SCAN+rVV10", "program": "dft", "energy_above_hull_meV_per_atom": 0, "magnetic_order": "none"}, "notes_on_the_results": {"notes": ["The conductivity would be 26% higher without four-phonon scattering, and 2% lower in the relaxation-time approximation.", "Our own correction for the longest sound waves, which phono3py's mesh samples poorly, gives 7% of the conductivity.", "The grains' walls are taken to scatter every phonon. The conductivity in grains includes 0.05 W/(m K) of tunnelling, which was calculated again with the walls' scattering added to the modes' widths. The values by axis within one grain include tunnelling.", "Tunnelling isn't calculated again for the mean values without four-phonon scattering and with one isotope of each element, but is held at 0.05 W/(m K).", "By the fitted force constants, the lowest optical mode at Γ is 37 cm⁻¹, moving the atoms mostly perpendicular to c, with 100% of its kinetic energy on I (57% on I1 and 43% on I2); and the lowest mode of the waves that double the cell, at M, is 19 cm⁻¹, moving the atoms mostly along c, with 79% of its kinetic energy on I (40% on I1 and 39% on I2) and 11% on Ru. Under 40 cm⁻¹ the fit can be off by tens of cm⁻¹, and can hide a weak instability. A mode can be low because its atoms are heavy, so these shares needn't show which atom is held most loosely.", "A separate calculation of its harmonic spectrum, by frozen waves, found no imaginary mode at its own wavevectors."]}, "run_times": {"this_property": ["Drawing of randomly displaced supercells: 2 s on 4 vCPUs (AMD EPYC).", "r²SCAN+rVV10 single point, 168 runs: from 7 s (40 atoms, 4 k-points) to 43 s (32 atoms, 12 k-points) on 16 vCPUs, summing to 48 min.", "r²SCAN+rVV10 single point, 6 runs (24 atoms, 2×2×2 k-mesh): 25 to 40 s each on 4 vCPUs (Intel Xeon), summing to 3.0 min.", "r²SCAN DFPT permittivity and Born charges with their ground state (8 atoms, 96 k-points, further k-points of its own for the field's response): 18 s on 16 vCPUs (AMD EPYC).", "phono3py and FourPhonon, phonon Boltzmann transport with three-phonon scattering and randomly sampled four-phonon processes, after a fit of force constants to given forces (8 atoms, 1,331 three-phonon q-points): 4.1 min on 16 vCPUs (Intel Xeon).", "Together these used 14 vCPU-hours."]}}